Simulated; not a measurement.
{"formula": "Y3Fe2Co7", "space_group": "R-3m", "property": "relaxed structure and formation energy", "method": {"name": "r²SCAN", "program": "dft", "known_error": "On magnetic metals in our tests, it missed measured formation enthalpies by 0.08 eV per atom and volumes by 2% on average. Its competing phases and elements may have used any of our builds. Put on one zero, their energies agreed within 0.13 meV per atom in nine of ten, but about one magnetic run in fifty ended in another state."}, "notes": ["A learned potential took the relaxation's first steps, and DFT finished it. No distortion of lower symmetry was looked for, except any that an order of spins or orbitals brings, so the crystal may be unstable against one.", "The hull is built from a list of measured and predicted phases of these elements, in the same method. Most of those were relaxed by a learned potential and then loosely by DFT, which in a few left the potential's cell as it was.", "In our tests the cohesive energies of 22 transition metals missed by 0.4 eV per atom on average, and a compound carries its elements' errors in proportion.", "The states at the Fermi level are averaged over about 0.1 eV.", "A label such as Y1 counts that element's sites, in the structure's order.", "The formation energy is relative to hcp Y (ferromagnetic in r²SCAN, unlike the real metal; the moments lower that metal by about 40 meV per Y atom), ferromagnetic bcc Fe and ferromagnetic fcc Co (lower in r²SCAN than its usual form).", "Our list of phases has no other structure of this formula, so none was compared.", "r²SCAN puts the magnetic metals Cr, Fe and Co too low in energy beside many of their compounds, so one that has been made can seem unstable, most of all where that element is among its competing phases. In our tests, the formation energies of CoSb, Co₂P, Zr₂Co, HfCo₂, FeGe, FeSi and Cr₃Si lay about 0.1 to 0.2 eV per atom above measured ones, but those of Pt's alloys with Cr or Fe (CrPt₃, FePt, FePt₃ and Fe₃Pt) lay about as far below.", "r²SCAN can give a metal moments that are too large, or that the real one lacks, and can choose the wrong order."], "structure": {"cell": {"a": 5.115, "c": 23.572}, "sites": [["Y", "3a", 0, 0, 0], ["Y", "6c", 0, 0, 0.1421], ["Fe", "6c", 0, 0, 0.3323], ["Co", "3b", 0, 0, 0.5], ["Co", "18h", 0.1684, 0.8316, 0.2513]], "relaxed_in": "r²SCAN", "before_relaxation": {"source": "a calculated one from the Open Quantum Materials Database", "space_group": "R-3m", "cell": {"a": 5.044, "c": 23.739}, "sites": [["Y", "3a", 0, 0, 0], ["Y", "6c", 0, 0, 0.1408], ["Fe", "6c", 0, 0, 0.3336], ["Co", "3b", 0, 0, 0.5], ["Co", "18h", 0.166, 0.834, 0.2518]]}}, "values": {"formation_energy_eV_per_atom": -0.119, "energy_above_hull_meV_per_atom": 41, "cohesive_energy_eV_per_atom": 4.68, "band_gap_eV": 0.0, "states_at_fermi_level_per_eV_per_atom": 0.63, "unenhanced_sommerfeld_coefficient_mJ_per_K2_per_mol_of_atoms": 1.48, "density_g_per_cm3": 7.38, "volume_Å3_per_atom": 14.84, "magnetic_order": "ferromagnetic", "kind_of_order_is_decided_in_this_method": true, "net_moment_μB_per_formula_unit": 14.15, "dimensions_of_bonding": 3, "is_polar": false, "nearest_neighbours_Å": {"Fe–Co": 2.42, "Co–Co": 2.47, "Y–Co": 2.92, "Y–Fe": 2.95}, "neighbours": {"Y1": "6 Fe at 2.95 Å, 12 Co at 3.21 Å and 2 Y at 3.35 Å", "Y2": "12 Co (6 at 2.92, 3 at 2.98 and 3 at 3.01 Å) and 4 Y (3 at 3.17 and 1 at 3.35 Å)", "Fe": "6 Co (3 at 2.42 and 3 at 2.44 Å), 3 Y at 2.95 Å and 3 Fe at 2.95 Å", "Co1": "6 Co at 2.47 Å and 6 Y at 3.01 Å [icosahedron]", "Co2": "2 Fe at 2.42 and 2.44 Å, 5 Co (1 at 2.47, 2 at 2.53 and 2 at 2.58 Å) and 5 Y (2 at 2.92, 1 at 2.98 and 2 at 3.21 Å) [icosahedron]"}, "lowest_mixture_of_other_formulas": [{"formula": "Y3Co8", "space_group": "Im-3m", "share_of_atoms": 0.367, "formation_energy_eV_per_atom": -0.14, "structure_is_by_analogy": true}, {"formula": "FeCo", "space_group": "Pm-3m", "share_of_atoms": 0.333, "formation_energy_eV_per_atom": -0.219, "structure_is_from": "the Materials Project"}, {"formula": "YCo", "space_group": "R-3m", "share_of_atoms": 0.3, "formation_energy_eV_per_atom": -0.116, "structure_is_from": "the Materials Project"}], "energy_above_that_mixture_meV_per_atom": 41}, "notes_on_the_results": {"notes": ["The relaxed crystal is itself among the listed phases, one from OQMD."]}, "run_times": {"relaxation_and_ground_state": ["The learned potential PET-OMat, first guess at the structure, which DFT may not use (12 atoms): 11 s on 4 vCPUs (AMD EPYC).", "r²SCAN single point, 8 runs (12 atoms): from 12 s (64 k-points, spin-polarised) to 39 s (256 k-points, spin-polarised, light settings) on 4 vCPUs (AMD EPYC), summing to 3.3 min.", "r²SCAN single point, 9 runs (spin-polarised): from 15 s (24 atoms, 128 k-points, light settings) to 51 s (24 atoms, 338 k-points) on 16 vCPUs (AMD EPYC), summing to 4.1 min.", "r²SCAN relaxation, 5 runs (spin-polarised): from 16 s (12 atoms, 256 k-points, 3 steps) to 44 s (24 atoms, 121 k-points, 7 steps) on 16 vCPUs (AMD EPYC), summing to 2.4 min.", "r²SCAN single point (12 atoms, 256 k-points, spin-polarised, light settings): 48 s on 4 vCPUs (AMD EPYC).", "r²SCAN single point with band energies (12 atoms, 500 k-points, bands at 150 k-points, spin-polarised): 40 s on 16 vCPUs (AMD EPYC).", "Together these used 2.2 vCPU-hours."]}}